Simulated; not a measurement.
{"formula": "Rb2KGaF6", "space_group": "Fm-3m", "property": "spin–orbit splittings at the band edges", "method": {"name": "r²SCAN with spin–orbit coupling", "program": "dft", "known_error": "In our tests on 11 semiconductors with no atom heavier than tellurium, r²SCAN's split-off energies were typically 5% under the measured ones (in Carrier and Wei, arXiv:cond-mat/0403409), while its gaps are usually too narrow, and its spin splittings have had only one test against measurement (Sakano et al., arXiv:1205.3005)."}, "notes": ["The bands, and so the gap, were made self-consistent with spin–orbit coupling, with no atom moved.", "The crystal has an inversion, which with time reversal keeps every level twofold, so no band's spins are split.", "The remaining notes are on the crystal's structure and ground state.", "The gap of a halide in r²SCAN is typically 25 to 35% too narrow, by our tests."], "structure": {"cell": {"a": 8.79}, "sites": [["Rb", "8c", 0.25, 0.25, 0.25], ["K", "4a", 0, 0, 0], ["Ga", "4b", 0.5, 0.5, 0.5], ["F", "24e", 0.2843, 0, 0]], "relaxed_in": "r²SCAN", "starting_structure": "a calculated one from the Materials Project"}, "values": {"r²SCAN_gap_without_the_coupling_eV": 7.11, "r²SCAN_gap_with_the_coupling_eV": 7.1, "valence_top_at": "Γ", "conduction_bottom_at": "Γ", "valence_split_off_energy_eV": 0.032, "valence_spin_splitting_meV": 0, "valence_spin_splitting_coefficient_α_eV_Å": 0, "conduction_spin_splitting_meV": 0, "conduction_spin_splitting_coefficient_α_eV_Å": 0}, "ground_state": {"method": "r²SCAN", "program": "dft", "energy_above_hull_meV_per_atom": 0, "magnetic_order": "none"}, "notes_on_the_results": {"notes": ["Without the coupling, the valence edge at Γ is a threefold level. With it, the edge there is fourfold, counting spins, and a twofold level lies 32 meV lower, which is the split-off energy.", "Without the coupling, the conduction edge isn't a threefold level that lies clear of the other bands, so it gets no split-off energy."]}, "run_times": {"this_property": ["r²SCAN+SOC single point with band energies (10 atoms, 4×4×4 k-mesh, with a search for the band edges over many further k-points): 6 s on 16 vCPUs (AMD EPYC)."]}}